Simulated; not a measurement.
{"formula": "Ca2NiPt2", "space_group": "Immm", "property": "phonon-limited electrical resistivity", "method": {"name": "Harmonic phonons and their coupling to the electrons by linear response in PBEsol, with spin–orbit coupling, and then the Boltzmann equation, whose result our own script scales to the converged plasma energy", "program": "dft", "known_error": "In our tests on 16 heavy metals it gave 0.6 to 1.3 times the measured resistivities, and typically 0.85 times."}, "notes": ["The mesh of phonons stands for a supercell 12 Å wide. The electrons' smearing of 0.4 eV, with which the phonons were calculated, can hide a weak charge-density wave. For the sums over the Fermi surface, the phonons and their coupling were interpolated onto a much denser mesh.", "The resistivity that is given without an axis is the inverse of the conductivity's mean over directions, the mean free path is a mean too, and the plasma energy a root mean square.", "In our tests on 19 superconductors, which were without spin–orbit coupling, λ in PBEsol missed the value inferred from experiment by a factor of 1.4 on average.", "It's in PBEsol since we don't run r²SCAN's linear response with spin–orbit coupling."], "caution": "Some of these results are doubtful; see the notes after them.", "structure": {"cell": {"a": 4.241, "b": 5.418, "c": 8.665}, "sites": [["Ca", "4i", 0, 0, 0.3036], ["Ni", "2b", 0, 0.5, 0.5], ["Pt", "4g", 0, 0.251, 0]], "relaxed_in": "r²SCAN", "starting_structure": "a calculated one from the Open Quantum Materials Database"}, "values": {"resistivity_300K_microohm_cm": 15, "resistivity_by_axis_300K_microohm_cm": {"a": 14, "b": 12, "c": 23}, "resistivity_rise_300K_percent_per_K": 0.36, "resistivity_77K_microohm_cm": 2.7, "resistivity_of_8nm_wire_along_best_of_three_axes_300K_microohm_cm": 28, "current_weighted_mean_free_path_300K_nm": 18, "drude_lifetime_300K_fs": 35, "electronic_thermal_conductivity_by_wiedemann_franz_300K_W_per_m_K": 48, "plasma_energy_eV": 3.0, "plasma_energy_by_axis_eV": {"a": 3.3, "b": 3.3, "c": 2.4}, "root_mean_square_fermi_speed_1e6_m_per_s": 0.43, "states_of_both_spins_at_fermi_level_per_eV_per_atom": 0.38, "electron_phonon_coupling_lambda": 0.12, "transport_electron_phonon_coupling": 0.13, "phonon_energy_below_which_half_of_the_transport_coupling_lies_meV": 13, "phonon_energy_below_which_half_of_the_resistivity_at_77K_lies_meV": 11}, "ground_state": {"method": "r²SCAN", "program": "dft", "energy_above_hull_meV_per_atom": 12, "magnetic_order": "none"}, "notes_on_the_results": {"notes": ["The values aren't for the structure given, but for the one to which it relaxes again in PBEsol without spin–orbit coupling, where its volume is 2.0% smaller.", "The density of states is averaged over much less than 0.1 eV, and a mean over that range differs from it.", "In μΩ cm, the resistivity is 1207 times the transport coupling, λ_tr, over the square of the plasma energy in eV, times 0.97 for how fully 300 K excites the phonons, and times 0.96 for the rest: the current favours the states that scatter least, and the bands change within kT of the Fermi level. The rise with temperature and the value at 77 K are by Ziman's formula, which at 77 K lay 10 to 80% above the full Boltzmann equation in our tests.", "The wire is a square one along a, the best of three directions at right angles, whose walls scatter every electron diffusely. Wires in other directions may differ: in our two tests on cubic metals, they gave up to 7% more in NiAl, and about twice as much in ReO₃.", "The mean free path isn't scaled to the converged plasma energy, and its convergence with the mesh for the Fermi surface wasn't checked. With an eighth of the points on the mesh for the Fermi surface, the resistivity comes out 1% higher, and changes by up to 2% along single directions, and the wire's differs by 1%. The full mesh's density of states is within 3% of the converged one. The phonons' own mesh wasn't refined. At q = (0, 0.5, 0.5) and q = (0.5, 0, 0.5) in the reciprocal axes of the cell that is given, where a distortion would double the primitive cell, the phonons are merely interpolated, so an instability there could be missed."]}, "run_times": {"this_property": ["PBEsol single point, 2 runs (5 atoms): 3 s (120 k-points) and 9 s (864 k-points) on 4 vCPUs (Intel Xeon).", "PBEsol relaxation (5 atoms, 432 k-points, 5 steps): 11 s on 4 vCPUs (Intel Xeon).", "PBEsol+SOC DFPT electron–phonon coupling with its ground state, Boltzmann resistivity and Eliashberg equations (5 atoms, 432 k-points, 16-point q-mesh, 8,192-point fine k- and q-mesh): 2.9 h on 60 vCPUs (Intel Xeon).", "Together these used 173 vCPU-hours."]}}